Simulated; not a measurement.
{"formula": "K2AmF6", "space_group": "Immm", "property": "Bader charges", "method": {"name": "r²SCAN, with Bader's analysis of the density", "program": "our DFT code", "known_error": "In our tests on over 100 crystals, our DFT code's and VASP's mean charges of an element differed by 0.01 e in the median, and by about 0.3 e at most, in perchlorates, where our DFT code's match a calculation with all the electrons."}, "notes": ["A Bader charge is not an oxidation state: in a salt it's usually smaller, and in an alloy it also counts how the atoms share the space.", "Our own script averages the atoms' charges, and gives any maximum of the density on a bond between two like atoms of a non-metal or metalloid to those atoms.", "The values leave out spin–orbit coupling.", "The remaining notes are on the crystal's structure and ground state.", "Nearly all the compounds of Am from which the hull is built are copies of like elements' compounds, so a missing competing phase is likelier than usual.", "A partly filled 5f shell has several states in r²SCAN, and a calculation can end in one that is up to 0.1 eV per atom above the lowest, with another gap and another ranking of the magnetic orders. In our tests against measurement, r²SCAN bound trivalent americium too weakly, by about 0.8 eV for each Am atom, and tetravalent by 0.4. So it can make americium divalent where it really isn't.", "r²SCAN puts the filled 5f levels of americium too high and the empty ones too low, so the real gap may be much wider than r²SCAN's, as it was by 1.5 to 2 eV in our tests of three dioxides.", "With spin–orbit coupling a gap in r²SCAN is usually too narrow, so it needn't be nearer the real one than the gap without.", "r²SCAN can choose the wrong magnetic order, or give one to a crystal that really has none."], "caution": "The crystal's structure or ground state is in some doubt; see the notes after the results.", "structure": {"cell": {"a": 4.078, "b": 6.087, "c": 12.131}, "sites": [["K", "4i", 0, 0, 0.3345], ["Am", "2a", 0, 0, 0], ["F", "4h", 0, 0.2981, 0.5], ["F", "8l", 0, 0.2218, 0.1398]], "relaxed_in": "r²SCAN", "starting_structure": "a guess, made by putting other elements into another crystal's structure, with its cell estimated from like compounds, by learned potentials and a fit to DFT's volumes"}, "values": {"mean_charges_e": {"K": 0.9, "Am": 2.68, "F": -0.75}, "mean_basin_volumes_Å3": {"K": 18.7, "Am": 15.1, "F": 15.4}}, "ground_state": {"method": "r²SCAN", "program": "our DFT code", "energy_above_hull_meV_per_atom": 0, "magnetic_order": "antiferromagnetic"}, "notes_on_the_results": {"notes": ["The basins leave out 4% of the cell, where the density is under 0.001 electrons per bohr³.", "The remaining notes are on the crystal's structure and ground state.", "The ground state's moments on americium are the spins alone, without the orbital moments that spin–orbit coupling brings. The real moments on americium, and their order, may be quite different, or they may vanish."]}, "run_times": {"this_property": ["Our DFT code, r²SCAN single point with Bader charges (18 atoms, 144 k-points, spin-polarised): 35 s on 16 vCPUs (Intel Xeon)."]}}